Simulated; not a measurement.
{"formula": "Ni5Pt6Ga", "space_group": "Cmmm", "property": "magnetocrystalline anisotropy and orbital moments", "method": {"name": "r²SCAN with spin–orbit coupling, in the projected form, by second variation, summed by tetrahedra", "program": "dft", "known_error": "On 20 ferromagnetic metals in our tests, given their measured structures and orders, it had the measured easy direction for 16 and the anisotropy constant within a factor of two for 10, but another order can reverse its sign. r²SCAN has no unique form for spins that can tilt. On 60 random magnets with small cells, in the DFT code but with smearing, older PAW data and coarser k-meshes, the spin–orbit part in its multicollinear form, which we trust less, differed from the projected form's by a median of 21%, and had the other sign for 6. In the projected form, second variation came within 10% of self-consistent runs for 56 of the 58 of those that had both."}, "notes": ["The anisotropy field is 2K/M, the magnetic hardness is √(K/μ₀M²), and the bound on the energy product is for a coercivity as large as that field.", "With so heavy an element, second variation can be a third off a self-consistent result.", "The anisotropy is for 0 K, and includes the dipolar energy. We haven't tested the orbital moments against measurements.", "An element's sites are numbered as they come in the structure.", "The remaining notes are on the crystal's structure and ground state.", "r²SCAN can give a metal moments that are too large, or that the real one lacks, and can choose the wrong order."], "values": {"anisotropy_constant_MJ_per_m3": 1.67, "anisotropy_energy_meV_per_magnetic_atom": 0.33, "easy_axis": "a", "hard_axis": "c", "direction_is_clear_of_the_k_point_error": true, "anisotropy_field_T": 9.4, "magnetic_hardness_parameter": 3.24, "bound_on_the_energy_product_kJ_per_m3": 40, "spin_magnetisation_T": 0.45, "orbital_moments_μB": {"spins along a": {"Ni1": 0.023, "Ni2": 0.028, "Ni3": 0.005, "Pt1": 0.078, "Pt2": 0.081, "Ga": -0.003}, "spins along b": {"Ni1": 0.038, "Ni2": 0.03, "Ni3": 0.005, "Pt1": 0.062, "Pt2": 0.092, "Ga": -0.005}}}, "structure": {"cell": {"a": 3.875, "b": 11.594, "c": 7.129}, "sites": [["Ni", "2a", 0, 0, 0], ["Ni", "4i", 0, 0.3331, 0], ["Ni", "4j", 0, 0.331, 0.5], ["Pt", "4l", 0, 0.5, 0.2463], ["Pt", "8n", 0, 0.1675, 0.2492], ["Ga", "2d", 0, 0, 0.5]], "relaxed_in": "r²SCAN", "starting_structure": "a calculated one from the Alexandria database"}, "ground_state": {"method": "r²SCAN", "program": "dft", "energy_above_hull_meV_per_atom": 5, "magnetic_order": "ferromagnetic"}, "notes_on_the_results": {"notes": ["Spin–orbit coupling is added to the collinear state by second variation. In r²SCAN the spin moments within atomic spheres are Ni1 1.03, Ni2 0.99, Ni3 0.91, Pt1 0.28, Pt2 0.30 μB.", "The easiest direction is a. Spins along b cost 0.334 meV per magnetic atom more, and along c, the hardest, 0.684. The barrier between the first two is K = 1.67 MJ/m³, to within about 0.23 from the k-points and how they are summed.", "In meV per magnetic atom, the energy along b less that along a is made of +0.243 from spin–orbit coupling in second variation with smearing, +0.090 from removing the smearing and +0.000 from the dipolar fields between the atoms (without a sample's shape). Half the change in each element's spin–orbit energy is Ni −0.009, Pt +0.225, Ga +0.000. That splits what two elements cause together equally between them, and would add up to the first part if second order were exact.", "Orbital moments are means over a site's atoms, projected on orthogonalised (Löwdin) atomic orbitals, in second variation, and positive where parallel to the atom's spin.", "The dipolar part is summed over the spin density of the run without spin–orbit coupling. It leaves out each atom's field on itself, taking an atom to be all the points that lie nearest to it.", "In its projected form, r²SCAN sees the spin density only along the direction that is being tested, so a tilt of the spins away from that direction has no exchange field.", "By the DFT code's own check, the state without spin–orbit coupling may be unstable. No lower one was sought, and it could have another anisotropy.", "The finest k-mesh has 8,100 points. The directions' energies are summed on it by tetrahedra, which have no smearing but converge more slowly with the k-mesh. The density, the spin and orbital moments and the elements' shares have a Gaussian smearing of 0.1 eV. The PAW data and the cutoff, of 627 eV, are the defaults of the DFT code."]}, "run_times": {"this_property": ["r²SCAN single point (12 atoms, 300 k-points, spin-polarised): 27 s on 8 vCPUs (Intel Xeon).", "NumPy and SciPy, dipolar sum over the spin density: 4 s on 8 vCPUs (Intel Xeon).", "r²SCAN single point with force-theorem magnetic anisotropy, continued from the converged state, 2 runs (12 atoms, 300 k-points, spin-polarised): 3.9 min (2,400-point k-mesh for the non-self-consistent bands) and 10 min (8,100-point k-mesh for the non-self-consistent bands) on 8 vCPUs (Intel Xeon).", "Together these used 2.0 vCPU-hours."]}}